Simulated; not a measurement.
{"formula": "V2O5", "space_group": "Pmmn", "property": "relaxed structure and ground state", "method": {"name": "revPBE+D3", "program": "dft", "in_general": "The crystal is relaxed with density functional theory in a plane-wave PAW code, using revPBE+D3, with spin. That is revPBE, a GGA functional, with the D3(BJ) correction for dispersion forces. DFT starts from a learned potential's guess (PET-MAD or PET-OMat) where that lies near the starting structure, and from the starting structure too where the guess goes far. A few collinear magnetic orders are tried wherever a moment survives, and the relaxation keeps the starting symmetry unless such an order lowers it. All this is at 0 K, for perfectly ordered crystals, without zero-point energy, spin–orbit coupling or a Hubbard U."}, "structure": {"origin_choice": 2, "cell": {"a": 3.545, "b": 11.613, "c": 4.416}, "sites": [["V", "4e", 0.25, 0.1023, 0.1133], ["O", "2a", 0.25, 0.25, 1.0023], ["O", "4e", 0.25, 0.1056, 0.4722], ["O", "4e", 0.25, 0.5692, 0.9977]], "relaxed_in": "revPBE+D3", "starting_structure": "a measured one from the Crystallography Open Database", "before_relaxation": {"space_group": "Pmmn", "origin_choice": 2, "cell": {"a": 3.564, "b": 11.512, "c": 4.368}, "sites": [["V", "4e", 0.25, 0.1012, 0.1083], ["O", "2a", 0.25, 0.25, 0.999], ["O", "4e", 0.25, 0.1043, 0.469], ["O", "4e", 0.25, 0.5689, 0.997]]}}, "values": {"volume_Å3_per_atom": 12.98, "density_g_per_cm3": 3.32, "formation_energy_eV_per_atom": -2.091, "band_gap_eV": 1.88, "least_direct_gap_eV": 2.14, "magnetic_order": "none"}, "measured": ["Measured at 292 K: a = 3.564 Å, b = 11.512 Å and c = 4.368 Å (Enjalbert and Galy, Acta Crystallographica C, 1986; COD 2020756). The relaxed volume is 1.4% larger. In the measured cell, the relaxed fractional coordinates put every atom within 0.03 Å of its measured place."], "notes_on_the_results": {"notes": ["Relaxed V₂O₅: space group Pmmn, 14 atoms in the primitive cell, 12.98 Å³ per atom, 3.32 g/cm³", "Neighbours: V has 5 O (1 at 1.59 and 4 at 1.78 to 2.06 Å) [distorted VO₅ square pyramid]. O1 has 2 V at 1.78 Å (148° apart). O2 has 1 V at 1.59 Å. O3 has 3 V (2 at 1.88 and 1 at 2.06 Å). The shortest V–V distance is 3.13 Å.", "The strongest bonds, judged by their lengths, form layers, and the shortest contact between those is V–O at 2.83 Å. The longer bonds between the layers would make it count as three-dimensional if all were about 0.1 Å shorter, so calling it layered says little about how firmly the layers hold.", "Formation energy: −2.091 eV per atom, from bcc V (space group Im-3m) and O₂ molecules.", "Magnetism: no moments survive from a start with parallel spins.", "Band gap (revPBE+D3): 1.88 eV, indirect, from a point near k = (0.45, 0, 0.5) to Γ. The least direct gap is 2.14 eV, at the zone-boundary point k = (0, 0, 0.5). Here k is in the reciprocal axes of the conventional cell."]}, "run_times": {"this_calculation": ["revPBE+D3 single point (14 atoms, 60 k-points, spin-polarised): 16 s on 4 vCPUs (Intel Xeon).", "revPBE+D3 relaxation (14 atoms, 60 k-points, 9 steps): 27 s on 4 vCPUs (Intel Xeon).", "revPBE+D3 relaxation (14 atoms, 224 k-points, 2 steps): 8 s on 16 vCPUs (Intel Xeon).", "revPBE+D3 single point with band energies, 3 runs (14 atoms, 60 k-points): from 6 s (bands at 13 k-points) to 12 s (bands at 85 k-points) on 4 vCPUs, summing to 27 s.", "s-dftd3, D3 dispersion energies at several volumes (14 atoms): 1 s on 4 vCPUs (AMD EPYC).", "Together these used 6.9 vCPU-minutes."]}}